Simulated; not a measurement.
{"formula": "K7SrGd2B15O30", "space_group": "R32", "property": "band gap and magnetic moments under pressure", "method": {"name": "r²SCAN, from cells of slightly less and more volume with the shape and atoms relaxed, at 0 K", "program": "dft", "known_error": "In our tests of r²SCAN on nine mostly stiff crystals without moments, the gap's dE/d ln V was on average 1.0 eV from the measured one and its dE/dP 7 meV per GPa, though a soft crystal's error per GPa can be many times that, and those tests say nothing of a magnet's slopes."}, "notes": ["The remaining notes are on the crystal's structure and ground state.", "The gap in r²SCAN is typically 20 to 30% too narrow, by our tests.", "r²SCAN can choose the wrong magnetic order, or give one to a crystal that really has none."], "caution": "Some of these results are doubtful; see the notes after them.", "values": {"gap_slope_with_pressure_meV_per_GPa": null, "gap_slope_with_log_volume_eV": null, "least_direct_gap_slope_with_log_volume_eV": null, "log_moment_slope_with_log_volume": null, "hydrostatic_bulk_modulus_GPa": null}, "structure": {"cell": {"a": 13.175, "c": 15.469}, "sites": [["K", "3a", 0, 0, 0], ["K", "9d", 0.4867, 0, 0], ["K", "9e", 0.4651, 0, 0.5], ["Sr", "3b", 0, 0, 0.5], ["Gd", "6c", 0, 0, 0.2719], ["B", "9d", 0.746, 0, 0], ["B", "18f", 0.0799, 0.5478, 0.2829], ["B", "18f", 0.1, 0.8715, 0.1307], ["O", "18f", 0.004, 0.8136, 0.0773], ["O", "18f", 0.0055, 0.4739, 0.2182], ["O", "18f", 0.038, 0.5999, 0.339], ["O", "18f", 0.043, 0.1446, 0.622], ["O", "18f", 0.0599, 0.1653, 0.196]], "relaxed_in": "r²SCAN", "starting_structure": "a measured one from the Crystallography Open Database"}, "ground_state": {"method": "r²SCAN", "program": "dft", "energy_above_hull_meV_per_atom": 5, "band_gap_eV": 4.84, "magnetic_order": "ferromagnetic", "kind_of_order_is_decided_in_this_method": false}, "notes_on_the_results": {"notes": ["Under pressure the structure rearranges, with atoms moving by up to 0.15 Å, so the numbers that follow may be far off, and don't count as results. With 2% less and more volume (steps of 0.02 in ln V), and the shape and atoms relaxed, in the same magnetic order, the pressure changes by +0.83 and −0.76 GPa, which is a bulk modulus of 39.6 GPa. Each 1% of volume changes a by 0.43% and c by 0.14%. The r²SCAN gap changes by +39 meV when squeezed and by −20 meV when stretched. Those make no single slope. The squeezed side alone gives a dE/d ln V of −1.96 eV and the stretched side −1.02, and neither counts as a result. The least direct gap changes by +45 meV when squeezed and by −21 meV when stretched. Those make no single slope. The squeezed side alone gives a dE/d ln V of −2.23 eV and the stretched side −1.06, and neither counts as a result. The integral of the spin density's size, which is 0.26 μB per atom, changes by 0.00% when squeezed and by 0.00% when stretched, so d ln m/d ln V is 0.00. The net moment doesn't change.", "Its elastic constants didn't settle whether the structure is mechanically stable, and these results are for it with its symmetry kept.", "The remaining notes are on the crystal's structure and ground state.", "The magnetic order is undecided, since the lowest states are too close to rank with confidence. The spins lie 7.1 Å or more apart and hardly couple, so they would be paramagnetic at all but the lowest temperatures."]}, "run_times": {"this_property": ["r²SCAN relaxation in a fixed cell, 7 runs (55 atoms, 54 k-points, spin-polarised): from 93 s (3 steps) to 2.8 min (7 steps) on 16 vCPUs (AMD EPYC), summing to 17 min.", "r²SCAN single point with band energies, 3 runs (55 atoms, 54 k-points, spin-polarised): from 48 s (bands at 11 k-points) to 59 s (bands at 10 k-points) on 16 vCPUs (AMD EPYC), summing to 2.6 min.", "Together these used 5.3 vCPU-hours."]}}